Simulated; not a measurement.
{"material": "amorphous Co₇₁P₁₈Mo₆B₅", "nominal_atomic_percent": {"B": 5.0, "Co": 71.0, "Mo": 6.0, "P": 18.0}, "how_its_cells_were_made": "The learned potential PET-OMat-S 1.0 cooled 4 melts of about 100 atoms (starting temperature 2500 to 2700 K) at 70 to 76 K/ps, with its pressure corrected to DFT's, to 45% of their starting temperature, and then to 300 K in a few ps. VASP, in r²SCAN at one k-point, with collinear spin from a ferromagnetic start, then relaxed each glass's atoms and volume at 0 K. So fast a quench leaves more disorder than a real glass has, and the composition may really crystallise or unmix.", "cell": "Number 4 of 4. One cell's values scatter about the glass's.", "atoms_in_the_cell": {"B": 5, "Co": 71, "Mo": 6, "P": 18}, "structure": {"method": "A learned potential's quench, relaxed in r²SCAN by VASP.", "cubic_cell_side_angstrom": 10.31, "positions_angstrom": {"B": [[1.47, 8.96, 2.91], [5.63, 10.11, 4.52], [6.13, 2.97, 4.85], [1.52, 5.82, 5.74], [3.31, 3.94, 9.94]], "Co": [[10.1, 0.02, 2.72], [2.53, 2.48, 4.81], [5.96, 6.44, 5.37], [1.24, 5.29, 9.97], [4.45, 5.24, 0.69], [7.92, 6.95, 3.77], [2.33, 6.86, 1.81], [0.46, 5.51, 2.48], [9.93, 7.13, 9.06], [6.74, 2.3, 2.97], [8.23, 5.39, 5.85], [7.69, 2.97, 0.89], [0.49, 2.11, 6.5], [6.87, 8.86, 5.57], [5.62, 0.3, 2.47], [6.62, 3.84, 6.62], [0.61, 5.36, 7.53], [8.32, 2.06, 7.36], [9.0, 0.29, 5.85], [8.57, 7.17, 0.93], [10.17, 6.63, 4.99], [3.2, 5.52, 8.54], [0.67, 9.31, 4.89], [1.83, 10.13, 7.48], [8.48, 5.17, 8.27], [4.17, 0.34, 0.6], [8.44, 7.41, 7.01], [8.38, 4.94, 1.88], [3.67, 1.51, 8.83], [5.13, 4.0, 8.85], [8.77, 9.38, 10.03], [4.73, 1.61, 4.37], [5.13, 9.54, 9.02], [7.69, 0.18, 3.85], [2.06, 0.09, 1.7], [5.03, 2.63, 0.47], [3.66, 8.82, 2.58], [6.13, 8.44, 3.23], [0.13, 3.58, 1.03], [9.22, 2.37, 2.64], [2.48, 4.13, 6.48], [1.39, 2.37, 2.72], [5.99, 1.59, 8.3], [0.42, 4.2, 5.09], [5.08, 7.07, 9.47], [6.47, 6.46, 1.87], [2.33, 4.95, 3.93], [7.43, 7.56, 9.19], [7.94, 0.58, 1.53], [2.34, 4.48, 1.55], [10.16, 7.82, 2.95], [6.63, 1.21, 5.85], [2.52, 2.31, 0.58], [4.49, 8.33, 4.86], [4.49, 4.21, 4.89], [2.74, 0.03, 4.2], [1.13, 7.62, 6.95], [9.86, 3.22, 9.08], [3.38, 6.39, 5.95], [6.37, 6.02, 7.74], [3.54, 8.07, 7.83], [2.1, 7.43, 4.15], [3.09, 8.61, 0.01], [8.15, 1.42, 9.57], [6.88, 5.27, 10.12], [1.82, 3.22, 8.7], [10.06, 0.69, 8.4], [4.15, 3.5, 2.66], [6.44, 8.8, 0.77], [6.73, 4.69, 3.86], [4.57, 2.57, 6.64]], "Mo": [[7.53, 9.94, 7.86], [10.31, 1.15, 0.5], [0.61, 8.56, 0.73], [8.45, 2.76, 4.94], [4.52, 10.3, 6.6], [4.42, 6.21, 3.34]], "P": [[1.86, 7.23, 9.1], [4.62, 4.92, 6.94], [5.86, 8.13, 7.4], [9.5, 3.84, 6.89], [4.6, 7.45, 1.23], [8.97, 8.45, 5.1], [9.07, 4.92, 3.85], [9.37, 5.29, 10.27], [2.64, 8.8, 5.92], [0.33, 1.34, 4.47], [6.09, 4.26, 1.79], [7.26, 3.38, 8.92], [2.03, 0.23, 9.73], [6.3, 0.63, 0.05], [3.6, 1.39, 2.53], [9.9, 8.95, 7.87], [8.32, 8.88, 2.22], [2.58, 1.8, 6.97]]}}, "density": {"method": "The volume that VASP's r²SCAN gave after the learned potential's quench.", "known_error": "Against 31 measured amorphous metals it was 3% high on average, and its root-mean-square error in a change was 9%.", "g_per_cm3": 8.14}}